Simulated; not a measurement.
{"formula": "InAsO3", "space_group": "R3m", "property": "elastic stiffness", "method": {"name": "r²SCAN, from the stresses under strains of about 1% with the atoms relaxed, at 0 K", "program": "dft", "known_error": "In our tests of r²SCAN on semiconductors and insulators without moments, the bulk modulus was typically 6% from the measured one (167 crystals), and the shear modulus 4%, mostly too high (57)."}, "notes": ["The constants are the independent ones, in Voigt's notation, with x along a and y in the plane of a and b.", "The first three moduli are a polycrystal's, as Hill's means of Reuss's and Voigt's bounds, and they give the sound speeds and the Debye temperature. The hydrostatic bulk modulus is a single crystal's, in the limit of zero pressure. The minimum conductivity is Cahill's estimate of what vibrations alone would carry in the same solid fully disordered, at high temperature, and isn't the crystal's.", "An elastically stable crystal can still have unstable vibrations.", "The remaining notes are on the crystal's structure and ground state.", "The gap in r²SCAN is typically 20 to 30% too narrow, by our tests."], "structure": {"cell": {"a": 5.813, "c": 7.986}, "sites": [["In", "3a", 0, 0, 0], ["As", "3a", 0, 0, 0.3554], ["O", "9b", 0.1885, 0.8115, 0.8898]], "relaxed_in": "r²SCAN", "starting_structure": "a calculated one from the Alexandria database"}, "values": {"bulk_modulus_GPa": 88.8, "shear_modulus_GPa": 25.1, "young_modulus_GPa": 68.9, "poisson_ratio": 0.37, "elastically_stable": true, "elastic_constants_GPa": {"C11": 169, "C12": 112, "C13": 52.7, "C33": 95.1, "C44": 17.1, "C14": 0.9}, "density_g_per_cm3": 5.07, "hydrostatic_bulk_modulus_GPa": 81.3, "bulk_modulus_bounds_GPa": [81.3, 96.4], "shear_modulus_bounds_GPa": [23.3, 26.9], "universal_anisotropy_index": 0.96, "bulk_over_shear_modulus": 3.54, "young_moduli_along_x_y_z_GPa": [90.8, 90.8, 75.3], "linear_compressibilities_along_x_y_z_per_TPa": [2.0, 2.0, 8.29], "longitudinal_sound_speed_km_per_s": 4.91, "transverse_sound_speed_km_per_s": 2.23, "mean_sound_speed_km_per_s": 2.51, "debye_temperature_K": 299, "minimum_lattice_thermal_conductivity_W_per_m_K": 0.84}, "ground_state": {"method": "r²SCAN", "program": "dft", "energy_above_hull_meV_per_atom": 39, "magnetic_order": "none"}, "run_times": {"this_property": ["r²SCAN relaxation in a fixed cell for the elastic constants, 4 runs (5 atoms, 256 k-points): from 10 s (5 steps) to 20 s (4 steps) on 4 vCPUs, summing to 67 s."]}}